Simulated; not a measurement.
{"formula": "Au5As", "space_group": "P4/mmm", "property": "band gap", "method": {"name": "HSE06, without phonons or spin–orbit coupling, but for the values that name the coupling", "program": "dft", "known_error": "In our tests HSE06 closed several narrow gaps, of up to 0.3 eV, and an optical one of 0.75 eV. A zero can also be false where the real crystal has a lower symmetry."}, "values": {"band_gap_eV": 0.0, "band_gap_with_spin_orbit_eV": 0.0}, "structure": {"cell": {"a": 2.868, "c": 13.038}, "sites": [["Au", "1a", 0, 0, 0], ["Au", "2g", 0, 0, 0.3274], ["Au", "2h", 0.5, 0.5, 0.1627], ["As", "1d", 0.5, 0.5, 0.5]], "relaxed_in": "r²SCAN", "starting_structure": "a calculated one from the Alexandria database"}, "ground_state": {"method": "r²SCAN", "program": "dft", "energy_above_hull_meV_per_atom": 136, "band_gap_eV": 0.0, "band_gap_with_spin_orbit_eV": 0.0, "magnetic_order": "none"}, "notes_on_the_results": {"notes": ["When HSE06 is made self-consistent with spin–orbit coupling, there is still no gap."]}, "run_times": {"this_property": ["HSE06 single point with band energies (6 atoms, 162 k-points, bands at 7 k-points): 14 s on 16 vCPUs (AMD EPYC).", "r²SCAN+SOC single point with band energies (6 atoms, 256 k-points, with a search for the band edges over many further k-points): 10 s on 16 vCPUs (Intel Xeon).", "HSE06+SOC single point with band energies (6 atoms, 162 k-points, bands at 2 k-points): 71 s on 16 vCPUs (AMD EPYC).", "Together these used 25 vCPU-minutes."]}}